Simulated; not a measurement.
{"formula": "ScMnFeC2", "space_group": "I-4m2", "property": "Bader charges", "method": {"name": "r²SCAN, with Bader's analysis of the density", "program": "our DFT code", "known_error": "In our tests on over 100 crystals, our DFT code's and VASP's mean charges of an element differed by 0.01 e in the median, and by about 0.3 e at most, in perchlorates, where our DFT code's match a calculation with all the electrons."}, "notes": ["A Bader charge is not an oxidation state: in a salt it's usually smaller, and in an alloy it also counts how the atoms share the space.", "Our own script averages the atoms' charges, and gives any maximum of the density on a bond between two like atoms of a non-metal or metalloid to those atoms.", "Electrons between the atoms, as in an electride, count as an atom's unless the density has a maximum there.", "The remaining notes are on the crystal's structure and ground state.", "r²SCAN puts the magnetic metals Cr, Fe and Co too low in energy beside many of their compounds, so one that has been made can seem unstable, most of all where that element is among its competing phases.", "r²SCAN can give a metal moments that are too large, or that the real one lacks, and can choose the wrong order."], "values": {"mean_charges_e": {"Sc": 1.65, "Mn": 0.73, "Fe": 0.36, "C": -1.37}, "mean_basin_volumes_Å3": {"Sc": 10.0, "Mn": 8.9, "Fe": 9.5, "C": 11.3}}, "structure": {"cell": {"a": 3.325, "c": 9.222}, "sites": [["Sc", "2a", 0, 0, 0], ["Mn", "2c", 0, 0.5, 0.25], ["Fe", "2d", 0, 0.5, 0.75], ["C", "4e", 0, 0, 0.3682]], "relaxed_in": "r²SCAN", "starting_structure": "a guess, made by putting other elements into a known structure and scaling its cell"}, "ground_state": {"method": "r²SCAN", "program": "our DFT code", "energy_above_hull_meV_per_atom": 249, "magnetic_order": "ferromagnetic"}, "run_times": {"this_property": ["Our DFT code, r²SCAN single point with Bader charges (5 atoms, 1,728 k-points, spin-polarised): 78 s on 4 vCPUs (AMD EPYC)."]}}